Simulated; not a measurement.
{"formula": "HgSbAs", "space_group": "C2/m", "property": "relaxed structure and formation energy", "method": {"name": "r²SCAN+rVV10", "program": "dft", "known_error": "On layered crystals in our tests, it missed measured formation enthalpies by 0.08 eV per atom and volumes by 1.9% on average. Its competing phases and elements may have used any of our builds. Put on one zero, their energies agreed within 0.13 meV per atom in nine of ten, but about one magnetic run in fifty ended in another state."}, "notes": ["A learned potential took the relaxation's first steps, and DFT finished it. No distortion of lower symmetry was looked for, except any that an order of spins or orbitals brings, so the crystal may be unstable against one.", "The values with spin–orbit coupling rest on a further run, with no atom moved. All the others leave it out.", "The hull is built from a list of measured and predicted phases of these elements, in the same method. Most of those were relaxed by a learned potential and then loosely by DFT, which in a few left the potential's cell as it was.", "The states at the Fermi level are averaged over about 0.1 eV.", "Our list of phases has no other structure of this formula, so none was compared."], "values": {"formation_energy_eV_per_atom": 0.11, "energy_above_hull_meV_per_atom": 117, "cohesive_energy_eV_per_atom": 2.09, "band_gap_eV": 0.0, "states_at_fermi_level_per_eV_per_atom": 0.32, "unenhanced_sommerfeld_coefficient_mJ_per_K2_per_mol_of_atoms": 0.74, "density_g_per_cm3": 8.2, "volume_Å3_per_atom": 26.8, "magnetic_order": "none", "formation_energy_with_spin_orbit_eV_per_atom": 0.113, "band_gap_with_spin_orbit_eV": 0.0, "states_at_fermi_level_with_spin_orbit_per_eV_per_atom": 0.32, "dimensions_of_bonding": 2, "is_polar": false, "nearest_neighbours_Å": {"As–As": 2.44, "Sb–As": 2.68, "Hg–Sb": 2.93}, "neighbours": {"Hg": "5 Sb (1 at 2.93, 2 at 3.11 and 2 at 3.58 Å) and 2 Hg at 3.39 Å", "Sb": "1 As at 2.68 Å, 5 Hg (1 at 2.93, 2 at 3.11 and 2 at 3.58 Å) and 2 Sb at 3.39 Å", "As": "2 As at 2.44 Å and 1 Sb at 2.68 Å"}, "lowest_mixture_of_other_formulas": [{"formula": "SbAs", "space_group": "R3m", "share_of_atoms": 0.667, "formation_energy_eV_per_atom": -0.011, "structure_is_from": "the Materials Project"}, {"formula": "Hg", "share_of_atoms": 0.333}], "energy_above_that_mixture_meV_per_atom": 117}, "structure": {"cell": {"a": 11.042, "b": 3.387, "c": 8.688, "beta": 98.23}, "sites": [["Hg", "4i", 0.0922, 0, 0.3083], ["Sb", "4i", 0.3587, 0, 0.3256], ["As", "4i", 0.3304, 0, 0.0145]], "relaxed_in": "r²SCAN+rVV10", "before_relaxation": {"source": "a calculated one from the Alexandria database", "space_group": "C2/m", "cell": {"a": 11.154, "b": 3.477, "c": 8.89, "beta": 99.35}, "sites": [["Hg", "4i", 0.0995, 0, 0.3162], ["Sb", "4i", 0.3659, 0, 0.3219], ["As", "4i", 0.3302, 0, 0.0126]]}}, "notes_on_the_results": {"notes": ["The strongest bonds, judged by their lengths, form layers, and the shortest contact between those is Hg–Sb at 3.58 Å.", "The formation energy is relative to solid Hg, rhombohedral Sb and grey As.", "No lower state came from starting with parallel spins."]}, "run_times": {"relaxation_and_ground_state": ["The learned potential PET-MAD, first guess at the structure, which DFT may not use (6 atoms): 10 s on 4 vCPUs (Intel Xeon).", "r²SCAN+rVV10 single point, 4 runs (6 atoms): from 15 s to 30 s (both of those: 200 k-points, spin-polarised, light settings) on 4 vCPUs (Intel Xeon), summing to 77 s.", "r²SCAN+rVV10 relaxation, 2 runs (6 atoms): 17 s (225 k-points, 11 steps) and 39 s (576 k-points, 7 steps) on 16 vCPUs.", "r²SCAN+rVV10 single point with band energies (6 atoms, 324 k-points, bands at 389 k-points): 23 s on 16 vCPUs (Intel Xeon).", "r²SCAN+rVV10 single point with density of states (6 atoms, 144 k-points, 1,152-point k-mesh for the density of states): 14 s on 16 vCPUs (Intel Xeon).", "r²SCAN+rVV10+SOC single point with density of states (6 atoms, 144 k-points, 1,152-point k-mesh for the density of states): 26 s on 16 vCPUs (Intel Xeon).", "Together these used 38 vCPU-minutes."]}}